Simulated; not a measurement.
{"formula": "LaF3", "space_group": "Pmmn", "property": "Seebeck coefficient against doping and temperature", "of": {"carriers": "holes"}, "method": {"name": "Boltzmann equation at a constant relaxation time, on HSE06's bands with spin–orbit coupling, as our own script fitted them to its levels and r²SCAN's", "program": "The DFT code and BoltzTraP2 26.3.1", "known_error": "In our only tests with gaps over 1 eV in r²SCAN, on three oxides and TiCoSb, whose gaps reach 2.2 eV, it fell short of all 14 measured coefficients, typically by a third."}, "notes": ["BoltzTraP2 interpolated the bands from 155 k-points that symmetry leaves distinct, and misses further points near the edges by about 2 meV.", "Each mass is that of one parabolic band with as many holes and the same conductivity or Seebeck coefficient.", "The values without an axis are for grains of all orientations side by side.", "While one sign of carrier conducts, the coefficient depends on how the relaxation time changes with energy, and not on its length. The second set of values has scattering in proportion to the density of states, which in doped crystals missed measurements by more, nearly always falling short, and sometimes had the wrong sign.", "Doping only moves the Fermi level in the static crystal's bands, which is crude at 10²¹ per cm³. Phonon drag and polarons are left out, and whether the crystal can be so doped or so heated isn't calculated.", "The remaining notes are on the crystal's structure and ground state.", "The gap of a halide in r²SCAN is typically 25 to 35% too narrow, by our tests."], "caution": "Some of these results are doubtful; see the notes after them.", "values": {"net_doping_per_cm3": [1e+18, 1e+19, 1e+20, 1e+21], "seebeck_coefficient_microvolt_per_K": {"300 K": [682, 484, 292, 136], "600 K": [801, 603, 406, 221], "900 K": [865, 667, 469, 276]}, "seebeck_coefficient_with_scattering_by_density_of_states_microvolt_per_K": {"300 K": [601, 404, 214, 75], "600 K": [716, 518, 322, 143], "900 K": [781, 583, 386, 196]}, "seebeck_coefficient_by_axis_microvolt_per_K": {"a": {"300 K": [711, 514, 320, 156], "600 K": [831, 633, 436, 247], "900 K": [892, 694, 496, 302]}, "b": {"300 K": [729, 531, 336, 159], "600 K": [828, 629, 432, 239], "900 K": [883, 685, 487, 292]}, "c": {"300 K": [655, 457, 265, 113], "600 K": [768, 570, 373, 190], "900 K": [830, 631, 434, 242]}}, "conductivity_over_relaxation_time_1e18_per_ohm_m_s": {"300 K": [0.0076, 0.076, 0.73, 6.4], "600 K": [0.006, 0.06, 0.6, 5.6], "900 K": [0.0049, 0.049, 0.49, 4.7]}, "conductivity_over_relaxation_time_by_axis_1e18_per_ohm_m_s": {"a": {"300 K": [0.0044, 0.044, 0.44, 4.5], "600 K": [0.0045, 0.045, 0.45, 4.5], "900 K": [0.0042, 0.042, 0.42, 4.1]}, "b": {"300 K": [0.0049, 0.05, 0.5, 5.6], "600 K": [0.0053, 0.053, 0.53, 5.3], "900 K": [0.0048, 0.048, 0.48, 4.7]}, "c": {"300 K": [0.013, 0.13, 1.3, 9.0], "600 K": [0.0083, 0.083, 0.81, 7.1], "900 K": [0.0057, 0.057, 0.57, 5.2]}}, "fermi_level_below_the_valence_band_top_eV": {"300 K": [-0.14, -0.08, -0.02, 0.07], "600 K": [-0.35, -0.23, -0.11, 0.02], "900 K": [-0.59, -0.41, -0.23, -0.04]}, "conductivity_mass_in_electron_masses": {"300 K": [3.7, 3.7, 3.8, 4.4], "600 K": [4.7, 4.7, 4.7, 5.0], "900 K": [5.8, 5.8, 5.8, 6.0]}, "seebeck_mass_in_electron_masses": {"300 K": [4.3, 4.3, 4.4, 5.3], "600 K": [5.4, 5.4, 5.5, 5.7], "900 K": [5.9, 5.9, 5.9, 6.0]}, "highest_power_factor_over_relaxation_time_1e10_W_per_m_K2_s": {"300 K": 12, "600 K": 27, "900 K": 36}, "doping_at_that_power_factor_per_cm3": {"300 K": 1e+21, "600 K": 1e+21, "900 K": 1e+21}, "seebeck_coefficient_at_that_power_factor_microvolt_per_K": {"300 K": 136, "600 K": 221, "900 K": 276}, "gap_of_these_bands_eV": 8.66}, "structure": {"origin_choice": 2, "cell": {"a": 4.149, "b": 5.262, "c": 4.642}, "sites": [["La", "2a", 0.25, 0.25, 0.224], ["F", "2b", 0.25, 0.75, 0.116], ["F", "4e", 0.25, 0.0031, 0.6715]], "relaxed_in": "r²SCAN", "starting_structure": "a calculated one from the Materials Project"}, "ground_state": {"method": "r²SCAN", "program": "dft", "energy_above_hull_meV_per_atom": 95, "magnetic_order": "none"}, "notes_on_the_results": {"notes": ["The bands are r²SCAN's, corrected by a fit to HSE06's own levels at 84 k-points. Near the edges the fit misses a point that is left out of it by about 9 meV, on average.", "The bands have a gap of 8.66 eV, against a gap of 6.26 eV in r²SCAN with spin–orbit coupling. HSE06 places f bands only roughly, so these results would be unreliable if the narrow f bands of La lay near a band edge, which this calculation doesn't tell.", "Within 0.3 eV of their top, the valence bands have maxima at Γ (one valley), at Γ (one valley, 0.11 eV lower), at the zone-boundary point k = (0, 0, 0.5) (one valley, 0.26 eV lower) and at Γ (one valley, 0.27 eV lower). Here k is in the reciprocal axes of the conventional cell. Valleys with a barrier of under 15 meV between them count as one.", "The highest power factor is sought among the dopings of 10¹⁷ to 10²¹ per cm³ that give the coefficient the carriers' own sign, and leave the Fermi level within 0.5 eV of the gap. At 300, 600 and 900 K it is still rising at one of those limits.", "The remaining notes are on the crystal's structure and ground state.", "The crystal lies 95 meV per atom above another structure of this formula, a measured one (COD 9017319) in space group P-3c1."]}, "run_times": {"this_property": ["r²SCAN+SOC single point with band energies, 3 runs (8 atoms, 96 k-points): from 14 s (bands at 63 k-points) to 20 s (bands at 75 k-points) on 16 vCPUs (Intel Xeon), summing to 50 s.", "r²SCAN+SOC single point with band energies (8 atoms, 96 k-points, bands at 16 k-points): 24 s on 4 vCPUs (Intel Xeon).", "Gaussian-process model of a hybrid's correction to the bands, 4 runs: 2 to 4 s each on 4 vCPUs (AMD EPYC), summing to 11 s.", "HSE06+SOC single point with band energies, 3 runs (8 atoms, 54 k-points, light settings): from 39 s to 74 s (both of those: bands at 20 k-points) on 16 vCPUs (Intel Xeon), summing to 2.8 min.", "BoltzTraP2, band interpolation and Boltzmann transport (8 atoms, 17 bands, 155 irreducible k-points): 12 s on 4 vCPUs (AMD EPYC).", "BoltzTraP2, band interpolation and search for valleys (8 atoms, 17 bands, 155 irreducible k-points): 3 s on 4 vCPUs (AMD EPYC).", "Together these used 61 vCPU-minutes."]}}